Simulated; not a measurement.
{"series": "Co on In's site in different crystals, at a charge of +1, as a scatterer of heat", "what_changes": "the host, in order of its own conductivity", "about": "These values are gathered from the members' own records, and the series may have further members that aren't given here. A pair of members is compared in the methods that have both. The methods disagree on it if two put it in opposite orders, each by more than any stated margin, and it's otherwise too close to tell if one is within that margin. Signs are counted likewise. A percentage is null where the mean size is within the margin. Agreement between methods doesn't show that they're right.", "quantities": [{"quantity": "the thermal resistivity that 1e20 defects per cm³ add at 300 K, in m K/kW", "methods_and_checks": ["Each value is from VASP's force constants in that method, our T-matrix for one defect, and phono3py's Boltzmann equation, with our own sum over the three lowest branches. HSE06 and PBEsol take part of their force constants from r²SCAN, so the three aren't independent. Scattering by free carriers is left out, and for dopants that give them the measured added resistivity is typically four times r²SCAN's. For other impurities r²SCAN's is typically off by a factor of 1.6, either way. Both missed our pass mark of 1.5. Defects nearly always lower the conductivity, so the tally of signs says little here."], "members": [{"member": "In2O3", "note": "It's at 8a (0, 0, 0).", "r²SCAN": 5.31, "HSE06": 5.14, "PBEsol": 5.64}, {"member": "ordered InGaZnO4", "r²SCAN": 4.82, "HSE06": 4.83, "PBEsol": 5.9}], "agreement": {"all methods": {"on_each_member's_sign": {"agree": 2, "disagree": 0}, "on_each_pair's_order": {"agree": 0, "disagree": 1}}, "HSE06 against r²SCAN": {"on_each_member's_sign": {"agree": 2, "disagree": 0}, "on_each_pair's_order": {"agree": 1, "disagree": 0}, "mean_difference": -0.08, "mean_absolute_difference_as_percent_of_the_mean_size": 1.8, "mean_absolute_difference_in_changes_between_members_as_percent_of_their_mean_size": 36.7}, "PBEsol against r²SCAN": {"on_each_member's_sign": {"agree": 2, "disagree": 0}, "on_each_pair's_order": {"agree": 0, "disagree": 1}, "mean_difference": 0.705, "mean_absolute_difference_as_percent_of_the_mean_size": 13.9, "mean_absolute_difference_in_changes_between_members_as_percent_of_their_mean_size": 153.1}}}, {"quantity": "the fall in the conductivity, as a mean over directions, at 300 K with 1e20 defects per cm³, in per cent", "methods_and_checks": ["Each value is from VASP's force constants in that method, our T-matrix for one defect, and phono3py's Boltzmann equation, with our own sum over the three lowest branches. HSE06 and PBEsol take part of their force constants from r²SCAN, so the three aren't independent. Scattering by free carriers is left out, and for dopants that give them the measured added resistivity is typically four times r²SCAN's. For other impurities r²SCAN's is typically off by a factor of 1.6, either way. Both missed our pass mark of 1.5. Defects nearly always lower the conductivity, so the tally of signs says little here."], "members": [{"member": "In2O3", "note": "It's at 8a (0, 0, 0).", "r²SCAN": 6.4, "HSE06": 5.9, "PBEsol": 6.4}, {"member": "ordered InGaZnO4", "r²SCAN": 10.6, "HSE06": 11.0, "PBEsol": 12.1}], "agreement": {"margin": 1.0, "all methods": {"on_each_member's_sign": {"agree": 2, "disagree": 0}, "on_each_pair's_order": {"agree": 1, "disagree": 0}}, "HSE06 against r²SCAN": {"on_each_member's_sign": {"agree": 2, "disagree": 0}, "on_each_pair's_order": {"agree": 1, "disagree": 0}, "mean_difference": -0.05, "mean_absolute_difference_as_percent_of_the_mean_size": 5.3, "mean_absolute_difference_in_changes_between_members_as_percent_of_their_mean_size": 21.4}, "PBEsol against r²SCAN": {"on_each_member's_sign": {"agree": 2, "disagree": 0}, "on_each_pair's_order": {"agree": 1, "disagree": 0}, "mean_difference": 0.75, "mean_absolute_difference_as_percent_of_the_mean_size": 8.8, "mean_absolute_difference_in_changes_between_members_as_percent_of_their_mean_size": 35.7}}}, {"quantity": "the guest's mean stiffness against being moved alone, as a change in per cent from that of the atom that it replaces", "methods_and_checks": ["Each value is from VASP's force constants in that method, our T-matrix for one defect, and phono3py's Boltzmann equation, with our own sum over the three lowest branches. HSE06 and PBEsol take part of their force constants from r²SCAN, so the three aren't independent. Scattering by free carriers is left out, and for dopants that give them the measured added resistivity is typically four times r²SCAN's. For other impurities r²SCAN's is typically off by a factor of 1.6, either way. Both missed our pass mark of 1.5."], "members": [{"member": "In2O3", "note": "It's at 8a (0, 0, 0).", "r²SCAN": 43.0, "HSE06": 51.0, "PBEsol": 47.0}, {"member": "ordered InGaZnO4", "r²SCAN": 43.0, "HSE06": 52.0, "PBEsol": 50.0}], "agreement": {"margin": 2.0, "all methods": {"on_each_member's_sign": {"agree": 2, "disagree": 0}, "on_each_pair's_order": {"agree": 0, "disagree": 0, "too_close_to_tell": 1}}, "HSE06 against r²SCAN": {"on_each_member's_sign": {"agree": 2, "disagree": 0}, "on_each_pair's_order": {"agree": 0, "disagree": 0, "too_close_to_tell": 1}, "mean_difference": 8.5, "mean_absolute_difference_as_percent_of_the_mean_size": 19.8, "mean_absolute_difference_in_changes_between_members_as_percent_of_their_mean_size": null}, "PBEsol against r²SCAN": {"on_each_member's_sign": {"agree": 2, "disagree": 0}, "on_each_pair's_order": {"agree": 0, "disagree": 0, "too_close_to_tell": 1}, "mean_difference": 5.5, "mean_absolute_difference_as_percent_of_the_mean_size": 12.8, "mean_absolute_difference_in_changes_between_members_as_percent_of_their_mean_size": null}}}]}